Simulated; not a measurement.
{"film": "amorphous Ga₂O₃", "guest": "Nb", "method": "Plane-wave PAW DFT in our DFT code, at Γ, in fixed periodic cells with one added atom of the guest. Many starts were proposed by a learned potential, and r²SCAN found every structure here, with a cutoff of 330 eV, coarse grids and a held total spin. Energies are single points at those structures, with a free spin and the program's search for lower electronic states, in r²SCAN, r²SCAN+rVV10 and PBEsol at 570 eV, and in HSE06 and DD-PBE0 at 510 eV. (The cutoffs are smooth, and the program's warnings quote their upper ends, 10% higher.) Another method may prefer another site, spin or path than r²SCAN's. DD-PBE0 is PBE0 with 1/ε∞ of exact exchange, here 0.29. A full shell with a wide gap was tested for a magnetic state only in r²SCAN. There is no spin–orbit coupling, and no thermal or zero-point term. A cell's highest filled and lowest empty Kohn–Sham levels are given where they lie at the guest, shifted for its images, which can put them outside the gap.", "cells": "The film is modelled by 6 periodic cells, with no surface, which were chosen from 8 for a low energy and a wide gap. First the learned potential PET-MAD-S 1.6 quenched them from the melt at a median rate of about 50 K/ps, with springs to keep hot anions from pairing. r²SCAN, in an earlier build of our DFT code, then aged each by keeping whichever of over 100 local disturbances lowered it, and r²SCAN+rVV10 relaxed it to zero stress. This record uses 2 of them.", "check_against_measurements": "We found no measured energy of solution or charge level to check these against. Ten ions' bonds in silica, two silicate glasses and As₂Se₃ were a mean of 3.7% from those in X-ray absorption, and mostly too long, which missed our mark of 3%. The measured ions have compensating charges nearby, which these lack, and six are in a glass of another composition.", "known_errors": "Cells scatter by a median 0.14 eV, and in 10 trials another seed's first search moved the stablest energy by a mean of 0.15 eV (each about 6% of a typical one), and at worst by 0.65 eV. In cells four times as large, 9 energies at charge +1 moved by a mean of 0.02 eV (about 1%), 16 at +2 by 0.10 eV (2%), and 10 at higher charges by 0.25 eV (5%), and at worst by 0.53 eV. About a tenth of charged sites have a potential that is centred away from the guest, and can be further off. VASP's r²SCAN, at the same structures, differed from 21 energies of solution by a mean of 0.04 eV (1.5%). A search twice as hard found a site over 0.1 eV lower for 16 of 81 charges, and ended that much higher for 3. Real films have rarer and deeper sites, and other defects, than a few small cells do, and their density may differ.", "film_alone": {"atoms_in_a_cell": {"Ga": 42, "O": 63}, "density_g_per_cm3": 5.33, "r²SCAN_permittivity_at_Γ_as_a_median_of_three_cells": {"static": 11.27, "optical": 3.47}, "gap_at_Γ_eV": {"r²SCAN": 2.6, "r²SCAN+rVV10": 2.55, "PBEsol": 1.95, "HSE06": 3.78, "DD-PBE0": 4.93}}, "definitions": "An energy of solution is that of moving one atom from its own crystal (bcc Nb, relaxed in each semilocal method on a dense mesh), or from the vacuum, to the lowest site found in a cell. Any electrons go to or from the middle of that method's gap. A real contact sets another Fermi level, and each eV higher adds the charge × 1 eV, so a negative energy needn't mean that the metal dissolves. A charge is the whole cell's, and needn't be the guest's oxidation state. Its images are corrected by Kumagai and Oba's scheme. Charges from 0 to +5 were tried. A learned potential relaxed over 100 starts in a cell, in its voids and its bonds, and at each charge r²SCAN relaxed the lowest few and some others. In cell 1 r²SCAN also started from low sites found there for Ta. In cell 2 r²SCAN also started from low sites found there for Ta. The guest replaces no atom, so a slow reaction with the film could end lower. A charge has values only if r²SCAN leaves no loose electron, hole or spin in the film in at least half of the cells, though the film's own bonds may take up or give a pair of electrons. A level under 0 or over the gap lies in a band. Two of the film's atoms count as bonded up to 0.33 Å over their covalent radii's sum, unless both are Si, Ge, B or P and they share two or more N, O or C neighbours. A bond is listed as broken or made only if their distance also changes by over 0.5 Å, and a metal's contacts with metals, Si or Ge aren't listed.", "references'_moments_μB": {"the_free_atom": 5.0}, "methods_agree_on": {"the_sign_from_its_crystal": true, "the_sign_from_the_free_atom": true}, "doubts": ["Some of these results are doubtful; see the notes after them."], "notes_on_the_results": {"doubts": ["At charge +2 in cell 2, in r²SCAN, r²SCAN+rVV10, PBEsol, HSE06 and DD-PBE0, an electron lies in the film, away from the guest.", "At charge +2 in cell 2, the program questions the state or energy in HSE06 and DD-PBE0 (gap_may_close).", "At charge +2, the cells' sites rank quite differently in PBEsol and DD-PBE0 than in r²SCAN, so the mean there is probably too high, and its levels unsure.", "At charge +3 in cell 1, in r²SCAN, r²SCAN+rVV10, PBEsol, HSE06 and DD-PBE0, an electron lies in the film, away from the guest.", "At charge +3 in cell 1, the program questions the state or energy in HSE06 and DD-PBE0 (gap_may_close)."]}, "run_times": ["the guest's starting places, by geometry alone, 2 runs: 7 to 10 s each on 4 vCPUs (AMD EPYC 9755).", "relaxations with a learned potential, and not DFT, 24 runs (106 atoms): 3 to 16 s each on one shared H100.", "relaxations at each charge, in r²SCAN at the searches' cutoff, in our DFT code, 2 runs (106 atoms): 140 to 164 s each on one H100.", "relaxations at each charge, in r²SCAN at the searches' cutoff, in our DFT code, 7 runs (106 atoms): 31 to 343 s each on 4 vCPUs (AMD EPYC 9755).", "relaxations of the film with the guest taken out, in r²SCAN at the searches' cutoff, in our DFT code, 4 runs (105 atoms): 392 to 519 s each on 4 vCPUs (AMD EPYC 9755).", "single points in r²SCAN, with the search for lower states, in our DFT code, 4 runs (105 atoms): 134 to 160 s each on 8 vCPUs (AMD EPYC 9755).", "single points in r²SCAN, then r²SCAN+rVV10, then PBEsol, with the search for lower states, in our DFT code, 8 runs (105 to 106 atoms): 54 to 338 s each on 8 vCPUs (AMD EPYC, AMD EPYC 9755).", "single points in HSE06, then DD-PBE0, with the search for lower states, in our DFT code, 2 runs (105 atoms): 13 s each on one H200.", "single points in HSE06, then DD-PBE0, with the search for lower states, in our DFT code, 6 runs (106 atoms): 14 to 33 s each on one H100.", "the free atom in r²SCAN, in our DFT code (1 atoms): 62 s on 8 vCPUs (AMD EPYC).", "the free atom in r²SCAN+rVV10, in our DFT code (1 atoms): 88 s on 8 vCPUs (AMD EPYC).", "the free atom in PBEsol, in our DFT code (1 atoms): 135 s on 8 vCPUs (AMD EPYC).", "the free atom in HSE06, in our DFT code (1 atoms): 79 s on 8 vCPUs (AMD EPYC).", "the free atom in DD-PBE0, in our DFT code (1 atoms): 145 s on 8 vCPUs (AMD EPYC 9755).", "the guest's own crystal, relaxed in r²SCAN, in our DFT code (1 atoms): 11 s on 8 vCPUs (AMD EPYC).", "the guest's own crystal, relaxed in r²SCAN+rVV10, in our DFT code (1 atoms): 13 s on 8 vCPUs (AMD EPYC).", "the guest's own crystal, relaxed in PBEsol, in our DFT code (1 atoms): 10 s on 8 vCPUs (AMD EPYC)."]}